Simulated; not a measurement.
{"formula": "Y2MoO3(SeO3)3", "space_group": "P-1", "property": "point defect", "of": {"defect": "Mo on Y's site", "site": ["Y", "2i", 0.2027, 0.1825, 0.1686]}, "method": {"name": "r²SCAN supercell at one k-point, searched from several starting structures in PBEsol, relaxed in VASP, given its energies by single points in our DFT code, corrected for its size, and set against HSE06's band edges", "program": "VASP 6.6.1 for the supercells' structures, with our DFT code for their energies, our DFT code for the band edges and the permittivity, and pydefect 0.10.1 for the correction", "known_error": "This sort of defect wasn't checked systematically, but donors' levels deeper than 0.1 eV were 0.4 eV from measured ones on average, and anion vacancies' 0.6 eV; formation energies were 0.5 eV off for Schottky and Frenkel pairs, nearly all in halides, and a like calculation of neutral oxygen vacancies was 0.8 eV off. All those tests but the oxygen vacancies' had VASP's energies for the supercells, and not our DFT code's. The cells weren't relaxed again in our DFT code, which would usually change the energies only slightly. A capture's relaxation and emission peak are more sensitive to that."}, "notes": ["The remaining notes are on the crystal's structure and ground state.", "In a wide-gap oxide of Ti, V, Nb, Ta, Mo or W, the gap in r²SCAN is typically 0 to 15% below the measured edge of absorption, by our tests."], "caution": "Some of these results are doubtful; see the notes after them.", "values": {"host_band_gap_eV": 4.18, "stable_charges": [3, 2, 1, 0, -1, -2], "transition_levels": [{"charges": "+3/+2", "above_valence_band_eV": 1.12, "below_conduction_band_eV": 3.06}, {"charges": "+2/+1", "above_valence_band_eV": 1.45, "below_conduction_band_eV": 2.74}, {"charges": "+1/0", "above_valence_band_eV": 2.9, "below_conduction_band_eV": 1.28}, {"charges": "0/-1", "above_valence_band_eV": 3.29, "below_conduction_band_eV": 0.89}, {"charges": "-1/-2", "above_valence_band_eV": 3.98, "below_conduction_band_eV": 0.2}], "formation_energy_with_fermi_level_at_valence_band_top_eV": {"+3": -2.03, "+2": -0.9, "+1": 0.54, "0": 3.44, "-1": 6.74, "-2": 10.72}, "formation_energy_with_fermi_level_in_mid_gap_eV": 2.63, "growth_for_these_energies": {"favours_the_defect": "most", "chemical_potentials_from_elements_at_0_K_eV": {"Mo": -4.98, "Y": -9.51}, "in_equilibrium_with": ["O₂ gas at 1000 K and 1 bar", "elemental Se", "solid MoO₃ from the Materials Project"]}, "opposite_growth": {"chemical_potentials_from_elements_at_0_K_eV": {"Mo": -5.34, "Y": -8.76}, "in_equilibrium_with": ["O₂ gas at 1000 K and 1 bar", "solid Y₂(SeO₃)₃ (structure by analogy)", "solid Y₂MoO₄(SeO₃)₂ (structure by analogy)"], "adds_to_formation_energy_eV": 1.11}, "unpaired_electrons": {"+3": 0, "+2": 1, "+1": 2, "0": 1, "-1": 0, "-2": 1}, "capture_of_a_carrier": {"charge_before": 2, "captures": "electron", "zero_phonon_line_eV": 2.74, "relaxation_energy_eV": 0.7, "mean_phonon_energy_meV": 77, "huang_rhys_factor": 9.2, "classical_barrier_to_nonradiative_capture_eV": 1.47, "emission_peak_if_radiative_eV": 2.03, "emission_width_at_300_K_eV": 0.58}}, "structure": {"cell": {"a": 6.513, "b": 7.086, "c": 10.783, "alpha": 84.84, "beta": 73.19, "gamma": 86.46}, "sites": [["Y", "2i", 0.2027, 0.1825, 0.1686], ["Y", "2i", 0.2676, 0.3608, 0.4909], ["Mo", "2i", 0.2782, 0.1077, 0.7946], ["Se", "2i", 0.2026, 0.6604, 0.2167], ["Se", "2i", 0.2123, 0.8599, 0.5064], ["Se", "2i", 0.3424, 0.6368, 0.8578], ["O", "2i", 0.0402, 0.1916, 0.393], ["O", "2i", 0.0593, 0.8723, 0.1959], ["O", "2i", 0.0816, 0.6001, 0.3816], ["O", "2i", 0.1, 0.4996, 0.149], ["O", "2i", 0.1775, 0.8287, 0.8208], ["O", "2i", 0.2133, 0.1665, 0.9549], ["O", "2i", 0.2817, 0.0381, 0.5831], ["O", "2i", 0.3062, 0.3255, 0.7011], ["O", "2i", 0.3585, 0.662, 0.5403], ["O", "2i", 0.4269, 0.3453, 0.2706], ["O", "2i", 0.4499, 0.7282, 0.9617], ["O", "2i", 0.4533, 0.9752, 0.2323]], "relaxed_in": "r²SCAN", "starting_structure": "a measured one from the Crystallography Open Database"}, "ground_state": {"method": "r²SCAN", "program": "our DFT code", "energy_above_hull_meV_per_atom": 0, "magnetic_order": "none"}, "notes_on_the_results": {"notes": ["Charges from +3 to −3 were calculated, in a supercell of 108 atoms whose images lie 9.9 Å apart. There, at one mean-value k-point, away from Γ, VASP relaxed 31 defect structures with PBEsol, and then, with r²SCAN, the best at each charge that the defect held. A relaxation stops, often at its first step in the second functional, once it is predicted to gain under 4 meV more in the first or 8 meV in the second, and that gain is counted. One that runs out of steps may have up to 50 meV left. The size correction (after Kumagai and Oba) uses a static permittivity of 9.2 to 13.0 by axis. Of two sites it is on the one that is lowest at a charge of +3, by 0.12 eV in PBEsol. Its other charges were started only there, and on another site its levels may differ.", "Aligned by the mean electrostatic potential, HSE06's valence-band top lies 0.60 eV below r²SCAN's, and its conduction-band bottom 0.36 eV above r²SCAN's, whose gap is 3.22 eV with the supercell's settings. Unless it is said below, a deep level stays put while those edges move, so its depth changes by that edge's shift.", "The formation energies and levels are from single points in our DFT code with r²SCAN, at the same k-point, on the structures that VASP relaxed: the perfect cell's and the defect's at charges of +3, +2, +1, 0, −1, −2 and −3. The elements' energies are our DFT code's too, as the chemical potentials are. The structures, the spins, the orbitals that decide which states count and the relaxation that follows a capture are VASP's. So are r²SCAN's own gap and band edges above, and the energy by which the perfect crystal traps a carrier, which therefore compares only roughly with the energies here.", "At a charge of +3, it has 7 O at 1.85 to 2.32 Å, where Y had 8 O at 2.30 to 2.46 Å (of which 1 O is now 2.67 Å away). At a charge of +2, with one unpaired electron and 78% of the atoms' spin on one Mo, it has 7 O at 1.96 to 2.29 Å, where Y had 8 O at 2.30 to 2.46 Å (of which 1 O is now 2.89 Å away). At a charge of +1, with two unpaired electrons and 85% of the atoms' spin on one Mo, it has 7 O at 2.06 to 2.25 Å, where Y had 8 O at 2.30 to 2.46 Å (of which 1 O is now 2.88 Å away). At a charge of 0, with one unpaired electron and 72% of the atoms' spin on one Mo, it has 7 O at 1.68 to 2.26 Å, where Y had 8 O at 2.30 to 2.46 Å (of which 1 O is now 2.84 Å away), and lies 0.3 Å off the site, and one O atom has moved 0.9 Å towards the defect's site. At a charge of −1, it has 6 O at 1.66 to 2.24 Å, where Y had 8 O at 2.30 to 2.46 Å (of which 2 O are now 2.72 to 2.91 Å away), and lies 0.3 Å off the site, and one O atom has moved 1.0 Å towards the defect's site.", "At a charge of +2 the defect can capture an electron from the conduction-band bottom, which frees 2.74 eV. The atoms then move, by 1.4 amu^½ Å in mass-weighted distance, and give 0.70 eV to phonons, so the emission peaks at 2.03 eV. Of that relaxation, 0.25 eV is the correction for the cell's size, mostly for the ions' polarisation beyond it. The motion and its forces are only those within the cell. By the forces that set off that motion, the phonons' mean energy is 77 meV, and so the Huang–Rhys factor is 9.2. That makes the band 0.55 eV wide at half its height in the cold, and 0.58 eV at 300 K. The two states' parabolas cross 1.5 eV up, which is the classical barrier to capture without light. Any error in HSE06's gap passes into these energies. Stiff modes rule the phonons' mean energy, so the Huang–Rhys factor is a lower bound. This isn't the light of a transition within Mo's own d or f shells, which wasn't calculated. The electron is taken from its band's edge, though by this method it first traps itself in this crystal, by 0.72 eV, which would lower the zero-phonon line by as much. In our tests in GaN, this method's emission peaks were 0.15 to 0.9 eV too low.", "Where Mo has a partly filled d or f shell, its levels are less sure, since r²SCAN misplaces such a shell. That near the conduction-band bottom, and at so high a charge, (−1/−2) may not lie in the gap at all, given the error of the correction for the cell's size.", "With the Fermi level at the valence-band top, the formation energy is 16.08 eV at a charge of −3. By these runs that charge is never stable, and in a larger cell the defect may not keep it.", "O₂ is taken as no richer than at 1000 K and 1 bar, and all else is at 0 K. With the Fermi level less than 0.68 eV above the valence-band top its energy is below zero, so it would form until it had pushed the Fermi level back.", "The level (−1/−2) lies inside r²SCAN's own conduction band, and would leave the gap if it moved with that edge to HSE06's. By this method, the last electron at a charge of −2 is bound hardly more deeply, if at all, than one that traps itself in the perfect crystal, which gains 0.72 eV with its self-interaction avoided. So it may belong or pass to the host, and that charge may not be stable. Its structure at a charge of −2 isn't described here, and may differ by bonds that are broken or made. Each charge's spin was chosen at a k-point that splits degenerate levels, and in PBEsol unless another came close there, so a higher one may be the true one. Only the nearest neighbours are listed, so longer bonds may be left out. In such a compound of Mo, HSE06's gap may be too wide as well as too narrow, and the levels' depths err with it. The edges' error also passes into the formation energies of charged states, and of those with a shallow or localised carrier."]}, "run_times": {"this_property": ["Our DFT code, r²SCAN single point (36 atoms, 24 k-points): 10 s on 16 vCPUs (AMD EPYC).", "Our DFT code, HSE06 single point with band energies (36 atoms, 12 k-points, bands at 3 k-points): 4.8 min on 16 vCPUs (AMD EPYC).", "Our DFT code, r²SCAN single point with band energies (36 atoms, 48 k-points, bands at 4 k-points): 17 s on 16 vCPUs (AMD EPYC).", "Our DFT code, r²SCAN DFPT Γ-point phonons, permittivity and Born charges with their ground state (36 atoms, 24 k-points, further k-points of its own for the field's response): 2.1 min on 16 vCPUs (AMD EPYC).", "pydefect, finite-size charge corrections, 35 runs: 2 to 4 s each on 4 vCPUs (AMD EPYC), summing to 90 s.", "Our DFT code, r²SCAN single point, 8 runs (108 atoms, 1 k-point): from 92 s to 6.5 min (spin-polarised, charged cell) on 4 vCPUs (Intel Xeon), summing to 24 min.", "Its runs, timed or not, include those on the perfect crystal, and any on an element, but not those behind its hull of competing phases."]}}